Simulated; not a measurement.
{"formula": "Ba7Fe(BO3)6", "space_group": "P-1", "property": "surface energy and band edges", "of": {"face": "(2 -1 1)", "termination": "O (out of 3 O), with 2 O (out of 3 O) at 0.56 Å and BO at 0.94 Å beneath it as cut"}, "method": {"name": "r²SCAN on a slab, with HSE06 for the band edges that are marked so", "program": "dft"}, "notes": ["The cut isn't flat, but goes round some atoms.", "The cut breaks 15.0 Ba–O (2.63 to 3.15 Å), 1.4 B–O (1.43 Å) and 1.4 Fe–O (2.14 Å) bonds per nm², for the two new faces together.", "The slab is bare and stoichiometric. A learned potential (PET-OMat) chose its cut and starting positions, from which r²SCAN relaxed it, with its middle held.", "The remaining notes are on the crystal's structure and ground state.", "r²SCAN can choose the wrong magnetic order, or give one to a crystal that really has none."], "caution": "Some of these results are doubtful; see the notes after them.", "structure": {"cell": {"a": 8.081, "b": 8.091, "c": 8.336, "alpha": 106.02, "beta": 105.34, "gamma": 105.82}, "sites": [["Ba", "1a", 0, 0, 0], ["Ba", "2i", 0.1712, 0.6586, 0.2648], ["Ba", "2i", 0.2665, 0.1691, 0.6628], ["Ba", "2i", 0.342, 0.7243, 0.8264], ["Fe", "1h", 0.5, 0.5, 0.5], ["B", "2i", 0.0666, 0.3116, 0.3855], ["B", "2i", 0.3127, 0.3858, 0.0583], ["B", "2i", 0.3782, 0.069, 0.3156], ["O", "2i", 0.0021, 0.3067, 0.2157], ["O", "2i", 0.0409, 0.7725, 0.5367], ["O", "2i", 0.2031, 0.0067, 0.3127], ["O", "2i", 0.2081, 0.4492, 0.9488], ["O", "2i", 0.2549, 0.4226, 0.4972], ["O", "2i", 0.3107, 0.2087, 0.9951], ["O", "2i", 0.4279, 0.5038, 0.2347], ["O", "2i", 0.4525, 0.9604, 0.225], ["O", "2i", 0.4997, 0.2553, 0.4265]], "relaxed_in": "r²SCAN", "starting_structure": "a guess, made by putting other elements into another crystal's structure, and relaxing or resizing it with learned potentials", "slab": {"atoms": 192, "thickness_A": 19.1, "surface_cell": {"a": 9.89, "b": 15.41, "gamma": 105.1}}}, "values": {"surface_energy_J_per_m2": null, "ionisation_energy_eV": null, "electron_affinity_eV": null}, "ground_state": {"method": "r²SCAN", "program": "dft", "energy_above_hull_meV_per_atom": 15, "magnetic_order": "ferromagnetic", "kind_of_order_is_decided_in_this_method": false}, "notes_on_the_results": {"notes": ["The slab, or the cell that it's set against, may not have kept the crystal's state of spins and orbitals. So its figures are unreliable, and none is given as a value.", "In r²SCAN+U (U = 2.5 eV on Fe) the crystal is a metal. Here it's relaxed and cut without the U, which our slabs keep only for closed shells, or for magnets with a clear gap. The slab's d or f electrons may still have settled in other orbitals than the crystal's, which isn't checked directly.", "The remaining notes are on the crystal's structure and ground state.", "The crystal's relaxation began in space group R-3 with 32 atoms in the primitive cell, and didn't keep that symmetry.", "The magnetic order is undecided, since the lowest states are too close to rank with confidence. The spins lie 8.1 Å or more apart and hardly couple, so they would be paramagnetic at all but the lowest temperatures.", "Without a U, the gap in r²SCAN of a compound with moments on an open d shell can be several times too narrow."], "on_the_method": {"known_error": "None applies, since it gives no value."}}, "run_times": {"this_property": ["The learned potential PET-OMat, first guess at the structure, which DFT may not use (32 atoms): 16 s on 4 vCPUs (AMD EPYC).", "The learned potential PET-OMat, screening and relaxations of candidate slabs, 6 runs: from 9 s (at most 96 atoms) to 14 min (at most 96 atoms, 12 faces) on 16 vCPUs, summing to 32 min.", "r²SCAN relaxation in a fixed cell, 10 runs (spin-polarised, cell with vacuum): from 2.5 min (64 atoms, 9 k-points, 10 steps) to 27 min (192 atoms, 12 k-points, 12 steps) on 16 vCPUs, summing to 1.7 h.", "r²SCAN single point, 21 runs (spin-polarised): from 30 s (64 atoms, 4 k-points, cell with vacuum) to 18 min (192 atoms, 24 k-points, cell with vacuum) on 16 vCPUs (AMD EPYC), summing to 1.9 h.", "r²SCAN single point with band energies, 6 runs (spin-polarised): from 14 s (32 atoms, 3×3×3 k-mesh, bands at 1 k-point) to 22 min (192 atoms, 24 k-points, bands at 14 k-points, cell with vacuum) on 16 vCPUs (AMD EPYC), summing to 56 min.", "HSE06 single point with band energies (32 atoms, 3×3×3 k-mesh, bands at 4 k-points, spin-polarised): 66 s on 32 vCPUs (AMD EPYC).", "HSE06 single point, 2 runs (128 atoms, 6 k-points, spin-polarised, cell with vacuum): 30 to 34 min each on 32 vCPUs (Intel Xeon).", "HSE06 single point, 2 runs (64 atoms, 4 k-points, spin-polarised, cell with vacuum): 2.8 to 3.4 min each on 16 vCPUs (AMD EPYC).", "Together these used 117 vCPU-hours.", "These runs were for 5 cuts of its faces together."]}}